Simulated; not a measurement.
{"formula": "Dy6Ni2Sn", "space_group": "Immm", "property": "optical response and colour of a metal", "method": {"name": "r²SCAN", "program": "our DFT code", "known_error": "In our tests on 21 metals, its reflectance near 633 nm missed the measured one by 4 percentage points in the median, but by 19 to 28 in copper, TiN and AuAl₂, and in an earlier test by 38 in VN."}, "notes": ["The spectrum is that of independent particles, without local fields or spin–orbit coupling. The free electrons' damping isn't calculated, but taken as 0.1 eV. The transitions between bands are smeared by 0.1 eV, and their lifetimes, which would smooth peaks and dips, are left out.", "A reflectance is a flat surface's at normal incidence, and the colour is that of its mirror reflection in daylight. They and ε are means over polarisations. The film is free-standing and has that mean ε, and the sunlight is AM1.5G. The sphere is far smaller than the wavelength, and a value for a range is a mean over photon energy.", "The 4f electrons of Dy are held in the core, so every transition from or to them is missing.", "The lowest plasmon is taken as the first energy at which ε₁ rises through zero with an ε₂ under 2, or under 5 if that zero is sharp. The strongest peak of energy loss can lie far higher. Over 8 eV ε₁ often grazes zero, so the plasmon can be many eV wide, and another zero could have counted. Its energy hasn't been tested against measurement.", "The remaining notes are on the crystal's structure and ground state.", "Dy is calculated as trivalent, with its 4f electrons held in the core, so their moment and levels are left out. Its PAW file is pslibrary's, regenerated with an added f projector that was set by agreement with VASP.", "The ground state's values with spin–orbit coupling are our DFT code's without it, plus the changes that VASP finds in r²SCAN, since our DFT code can't add it with our PAW files that hold 4f electrons in the core."], "values": {"unscreened_plasma_energy_of_free_electrons_eV": 1.72, "least_unscreened_plasma_energy_over_polarisations_eV": 1.55, "polarisation_of_plasmon_and_onset": "along a", "lowest_plasmon_eV": 13.21, "interband_onset_eV": null, "reflectance_percent": {"450 nm": 50, "550 nm": 51, "633 nm": 54, "650 nm": 55}, "permittivity_at_633_nm": {"ε1": -2.2, "ε2": 18}, "interband_ε2": {"0.5 eV": 72, "0.75 eV": 50, "1 eV": 35, "1.25 eV": 26, "1.5 eV": 24, "2 eV": 17, "3 eV": 12, "5 eV": 6.0}, "plasmonic_quality_−ε1/ε2_at_633_nm": 0.12, "colour_CIELAB": {"L*": 77, "a*": 3, "b*": 2, "C*": 3}, "sunlight_absorbed_by_an_opaque_piece_percent": 44, "daylight_through_a_10_nm_film_percent": 28, "width_of_hyperbolic_range_eV": 0.0, "absorption_of_a_small_sphere_in_water_um2_per_um3": {"400 to 700 nm": 18, "700 to 1350 nm": 5.7}, "mean_interband_ε2_from_800_to_2500_nm": 39}, "structure": {"cell": {"a": 9.252, "b": 9.707, "c": 10.083}, "sites": [["Dy", "8l", 0, 0.2945, 0.2292], ["Dy", "8m", 0.1907, 0, 0.1739], ["Dy", "8n", 0.2949, 0.319, 0], ["Ni", "4g", 0, 0.1461, 0], ["Ni", "4i", 0, 0, 0.3753], ["Sn", "2b", 0, 0.5, 0.5], ["Sn", "2d", 0.5, 0, 0.5]], "relaxed_in": "r²SCAN", "starting_structure": "a calculated one from the Materials Project"}, "ground_state": {"method": "r²SCAN", "program": "our DFT code", "energy_above_hull_meV_per_atom": 37, "magnetic_order_without_4f_moments": "none"}, "notes_on_the_results": {"notes": ["The free electrons' plasma energy is 1.72 eV (1.8 along a, 1.5 along b and 1.8 along c). The plasmon is given for light polarised along a, where the crystal conducts best. That polarisation's ε₁ first rises through zero at 0.94 eV, but with an ε₂ of 30 that is too damped to count as a plasmon. The lowest zero that is sharp, or has little loss, is the plasmon at 13.21 eV.", "For light polarised along a, the ε₂ of the transitions between bands is already over 1 at 0.3 eV, the lowest energy that is looked at, so no onset is given. A clear window, in which it stays under 1 just above the plasmon, is looked for only where the plasmon lies under 5 eV.", "At 633 nm, by axis, ε is 2.2 + 17i along a, −1.2 + 17i along b and −7.6 + 19i along c. Depending on the polarisation, it reflects 49% along a, 53% along b and 62% along c, a contrast of 13 points.", "The absorption of a small sphere of it in water has no strong, clear peak between 0.5 and 5 eV, but rises to 85 μm² per μm³ by 5 eV. The sphere's plasmon needs ε₁ near −3.5 and a small ε₂.", "From 1.33 eV to 2.66 eV, ε₁ is negative for one polarisation and positive for another, and that is the widest of several such stretches. But to count as hyperbolic it has to be larger in size than ε₂ in both, and no such range is 0.05 eV wide. Within that stretch it comes nearest at 1.92 eV, where ε is 2.3 + 17i along a, −1.1 + 17i along b and −7.7 + 21i along c."]}, "run_times": {"this_property": ["Our DFT code, r²SCAN single point with independent-particle optics (18 atoms, 192 k-points, 322 bands, k·p interpolation between the k-points): 2.0 min on 16 vCPUs (AMD EPYC)."]}}